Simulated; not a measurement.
{"material": "NbRh on Ge(111)", "family": "metallic compounds on silicon and germanium", "design": {"semiconductor": "Ge", "face": "(111)", "contact": "NbRh"}, "name": "NbRh on Ge(111)", "semiconductor": "Ge", "semiconductor_face": "(111)", "contact": "NbRh", "contact_structure": "relaxed from COD 2310202", "contact_space_group": "P4/mmm", "spin": "none, so any magnetic order is left out", "terminating_element": null, "segregated_element": null, "method": "Periodic cells of alternating semiconductor and contact, each with two interfaces and its own orientation of the contact, which takes the strain. The learned potential PET-MAD chose each cell's endings and arrangement. Our DFT code then relaxed all but the semiconductor's middle in r²SCAN (PAW, 480 eV). A barrier joins r²SCAN's Fermi level to the bulk's HSE06 band edges through the electrostatic potential in that middle, with spin–orbit coupling in the valence edge. It and the interface energy are means of the cell's two interfaces. The interface energy is against the bulk semiconductor and the strained contact, whose strain energy is the learned potential's, at the chemical potentials given, which are in the middle of any range that is left free, and against the pure element for any added atoms. That with no reservoir has each cell at the potentials that favour it least, of those that the two crystals allow. A relaxation has settled once its forces are under 0.12 eV/Å and the next step promises under 0.03 eV, or once they are under 0.35 eV/Å and two steps have gained under 0.03 eV.", "check_against_measurements": {"summary": "This method failed its comparison with measurements on such contacts. Against published barriers of 12 compound contacts on Si and Ge, half of them sputtered nitrides and most with one reading, it was 0.30 eV off (root mean square). The difference between two contacts was 0.36 eV off, which is worse than the 0.26 eV of predicting none, and had the right sign in only 7 of 18 pairs that differ by 0.2 eV or more. Three of the nitrides, including the worst miss, had an amorphous layer at the interface, which the calculation lacks, but it fails without them too. SiGe and interface energies are unchecked. So these values are this method's, and aren't known to be a real contact's.", "properties": {}}, "known_limit": "In the comparison with measurements, six of the seven contacts on Ge whose electron barriers were calculated under 0.35 eV measure 0.49 to 0.60 eV. So a low calculated electron barrier on Ge, or a high one for holes, is probably not a real contact's.", "notes": ["with one cell, the barrier is that of the arrangement found, and another search could give a different one", "every interface is clean and at 0 K; the search lets the outer 3 to 4 Å of each crystal mix, which for a reactive metal can take up most or all of the contact, as that may be only 11 Å thick", "the search is short and can miss the lowest arrangement, and the barriers have no image lowering or band bending", "the k-mesh is shifted to leave out the zone's centre, so states at a band's very edge aren't sampled; a negative barrier means that the Fermi level lies in the band, and its size is rough", "VASP supplied the band edges' small steps from the k-mesh to the true extrema, and the spin–orbit shift"], "electron_barrier_eV": 0.45, "hole_barrier_eV": 0.2, "hse06_band_gap_eV": 0.65, "interface_energy_J_per_m2": 0.13, "interface_energy_with_no_reservoir_J_per_m2": 0.52, "values_are": "means over the cells", "cells_without_a_result": 0, "barrier_standard_error_eV": 0.15, "barrier_standard_error_is": "from the difference between a cell's two interfaces", "chemical_potentials_against_the_elements_eV": {"Ge": 0.0, "Nb": -0.45, "Rh": -0.45}, "cells": [{"contact_face": "(001)", "contact_strains_percent": [3.5, -0.4], "area_angstrom2": 83.7, "formula": "Ge89Nb31Rh40", "electron_barrier_eV": 0.45, "hole_barrier_eV": 0.2, "interface_energy_J_per_m2": 0.13, "rough_electron_barriers_at_the_semiconductors_upper_and_lower_faces_from_the_field_in_its_middle_eV": [0.31, 0.6], "depth_of_the_deepest_atom_whose_bonding_differs_from_the_bulks_angstrom": 4.1, "k_mesh": [4, 4, 1], "largest_force_eV_per_angstrom": 0.057, "relaxation_settled": true, "thickest_mixed_layer_angstrom": 0.8, "contact_atoms": 71, "contact_atoms_over_3.6_angstrom_from_the_semiconductors": 34, "structure_from_the_learned_potential": {"lattice_angstrom": [[-8.027, 0.0, 0.0], [2.007, -10.427, 0.0], [-0.007, 2.475, 36.702]], "species": ["Nb", "Nb", "Nb", "Nb", "Nb", "Nb", "Nb", "Nb", "Nb", "Nb", "Rh", "Rh", "Rh", "Rh", "Rh", "Rh", "Rh", "Rh", "Rh", "Rh", "Ge", "Ge", "Ge", "Ge", "Ge", "Ge", "Ge", "Ge", "Ge", "Ge", "Ge", "Ge", "Ge", "Ge", "Ge", "Ge", "Ge", "Ge", "Ge", "Ge", "Ge", "Ge", "Ge", "Ge", "Ge", "Ge", "Ge", "Ge", "Ge", "Ge", "Ge", "Ge", "Ge", "Ge", "Ge", "Ge", "Ge", "Ge", "Ge", "Ge", "Ge", "Ge", "Ge", "Ge", "Ge", "Ge", "Ge", "Ge", "Ge", "Ge", "Ge", "Ge", "Ge", "Ge", "Ge", "Ge", "Ge", "Ge", "Ge", "Ge", "Ge", "Ge", "Ge", "Ge", "Ge", "Ge", "Ge", "Ge", "Ge", "Ge", "Ge", "Ge", "Ge", "Ge", "Ge", "Ge", "Ge", "Ge", "Ge", "Ge", "Nb", "Ge", "Ge", "Ge", "Ge", "Ge", "Ge", "Ge", "Ge", "Ge", "Rh", "Rh", "Rh", "Rh", "Rh", "Rh", "Rh", "Rh", "Rh", "Rh", "Nb", "Nb", "Nb", "Nb", "Nb", "Nb", "Nb", "Nb", "Nb", "Nb", "Rh", "Rh", "Rh", "Rh", "Rh", "Rh", "Rh", "Rh", "Rh", "Rh", "Nb", "Nb", "Nb", "Nb", "Nb", "Nb", "Nb", "Nb", "Nb", "Nb", "Rh", "Rh", "Rh", "Rh", "Rh", "Rh", "Rh", "Rh", "Rh", "Rh"], "cartesian_positions_angstrom": [[-4.016, -2.821, -14.626], [0.009, -2.818, -14.622], [-6.014, -0.366, -14.624], [-2.003, -0.369, -14.617], [-6.01, -8.56, -14.539], [-2.006, -8.561, -14.539], [-6.017, -4.881, -14.508], [-2.006, -4.882, -14.509], [-4.012, -6.701, -14.498], [0.002, -6.702, -14.492], [0.007, -0.496, -13.008], [-4.008, -0.497, -13.008], [-6.016, -2.599, -12.847], [-2.004, -2.6, -12.854], [-4.008, -8.834, -12.544], [0.005, -8.836, -12.546], [-4.011, -4.676, -12.42], [0.003, -4.675, -12.418], [-6.017, -6.751, -12.362], [-2.004, -6.751, -12.363], [0.001, -2.26, -11.339], [-4.008, -2.26, -11.337], [-2.002, -9.344, -11.168], [-6.016, -9.343, -11.168], [-6.017, -4.383, -11.031], [-2.005, -4.382, -11.033], [-4.01, -6.874, -10.972], [0.002, -6.874, -10.974], [-4.009, -2.275, -7.915], [0.004, -2.273, -7.918], [-2.0, -10.302, -8.774], [-6.014, -10.301, -8.774], [-2.001, -3.533, -8.679], [-6.017, -3.534, -8.678], [-4.008, -6.935, -8.528], [0.004, -6.934, -8.529], [0.006, -9.264, -7.779], [-4.007, -9.265, -7.779], [-6.016, -5.786, -7.733], [-2.002, -5.785, -7.733], [0.0, -2.317, -5.325], [0.0, -9.268, -5.325], [-4.013, -2.317, -5.325], [-4.013, -9.268, -5.325], [-6.02, -5.793, -5.325], [-2.007, -5.793, -5.325], [-6.02, -1.158, -4.506], [-6.02, -8.11, -4.506], [-2.007, -1.158, -4.506], [-2.007, -8.11, -4.506], [-4.013, -4.634, -4.506], [0.0, -4.634, -4.506], [-6.02, -1.158, -2.048], [-6.02, -8.11, -2.048], [-2.007, -1.158, -2.048], [-2.007, -8.11, -2.048], [-4.013, -4.634, -2.048], [0.0, -4.634, -2.048], [-4.013, 0.0, -1.229], [-4.013, -6.951, -1.229], [0.0, 0.0, -1.229], [0.0, -6.951, -1.229], [-2.007, -3.476, -1.229], [-6.02, -3.476, -1.229], [-4.013, 0.0, 1.229], [-4.013, -6.951, 1.229], [0.0, 0.0, 1.229], [0.0, -6.951, 1.229], [-2.007, -3.476, 1.229], [-6.02, -3.476, 1.229], [0.0, -9.268, 2.048], [-2.007, -5.793, 2.048], [-4.013, -9.268, 2.048], [-6.02, -5.793, 2.048], [0.0, -2.317, 2.048], [-4.013, -2.317, 2.048], [0.0, -9.268, 4.506], [-2.007, -5.793, 4.506], [-4.013, -9.268, 4.506], [-6.02, -5.793, 4.506], [0.0, -2.317, 4.506], [-4.013, -2.317, 4.506], [-6.02, -8.11, 5.325], [0.0, -4.634, 5.325], [-2.007, -8.11, 5.325], [-4.013, -4.634, 5.325], [-6.02, -1.158, 5.325], [-2.007, -1.158, 5.325], [-2.001, -1.155, 7.748], [-6.031, -1.141, 7.75], [-1.993, -8.082, 7.772], [-6.043, -8.082, 7.775], [0.001, -4.604, 7.807], [-2.004, -10.418, 8.519], [1.997, -10.418, 8.543], [-5.994, -3.398, 8.709], [-2.038, -3.409, 8.708], [-4.019, -7.085, 8.73], [-4.018, -4.689, 7.922], [-0.007, -7.061, 8.873], [-0.002, -4.617, 10.45], [-4.017, -0.133, 10.96], [0.0, -0.136, 10.99], [-4.018, -8.262, 10.993], [0.0, -8.404, 11.076], [-6.124, -2.512, 11.088], [-1.908, -2.52, 11.086], [-1.897, -6.238, 11.222], [-6.132, -6.234, 11.231], [-4.015, -4.404, 11.218], [-6.02, -0.14, 12.389], [-4.014, -2.202, 12.424], [-2.011, -0.158, 12.41], [-2.024, -8.454, 12.455], [-6.007, -8.451, 12.469], [-0.004, -2.227, 12.572], [-4.016, -6.387, 12.759], [-6.071, -4.285, 12.836], [-1.958, -4.292, 12.832], [-0.002, -6.346, 12.923], [-4.024, -0.12, 14.524], [0.006, -0.153, 14.531], [-5.979, -2.015, 14.558], [-4.018, -8.662, 14.54], [-0.001, -8.667, 14.527], [-2.05, -2.036, 14.574], [-4.012, -4.138, 14.602], [-2.091, -6.514, 14.625], [-5.94, -6.502, 14.627], [-0.003, -4.131, 14.653], [-6.015, -4.28, 16.407], [-6.018, -0.109, 16.536], [0.004, -2.182, 16.509], [-2.009, -4.287, 16.411], [-4.012, -6.385, 16.422], [-6.023, -8.48, 16.437], [-2.007, -0.107, 16.511], [-4.015, -2.182, 16.541], [-0.0, -6.386, 16.303], [-2.004, -8.479, 16.449], [-0.006, -4.368, 18.298], [-0.014, -0.023, 18.406], [-1.994, -2.164, 18.356], [-4.016, -4.36, 18.317], [-6.056, -6.437, 18.334], [0.002, -8.428, 18.39], [-4.004, -0.019, 18.409], [-6.039, -2.169, 18.357], [-1.979, -6.438, 18.338], [-4.023, -8.425, 18.404], [-6.022, -4.274, 20.165], [-6.02, -0.118, 20.347], [0.0, -2.227, 20.195], [-2.007, -4.273, 20.166], [-4.013, -6.331, 20.266], [-6.021, -8.44, 20.391], [-2.007, -0.118, 20.363], [-4.014, -2.225, 20.179], [0.001, -6.332, 20.289], [-2.006, -8.441, 20.388]]}, "structure_relaxed_in_r2scan": {"lattice_angstrom": [[-8.027, 0.0, 0.0], [2.007, -10.427, 0.0], [0.001, 2.48, 36.705]], "species": ["Nb", "Nb", "Nb", "Nb", "Nb", "Nb", "Nb", "Nb", "Nb", "Nb", "Rh", "Rh", "Rh", "Rh", "Rh", "Rh", "Rh", "Rh", "Rh", "Rh", "Ge", "Ge", "Ge", "Ge", "Ge", "Ge", "Ge", "Ge", "Ge", "Ge", "Ge", "Ge", "Ge", "Ge", "Ge", "Ge", "Ge", "Ge", "Ge", "Ge", "Ge", "Ge", "Ge", "Ge", "Ge", "Ge", "Ge", "Ge", "Ge", "Ge", "Ge", "Ge", "Ge", "Ge", "Ge", "Ge", "Ge", "Ge", "Ge", "Ge", "Ge", "Ge", "Ge", "Ge", "Ge", "Ge", "Ge", "Ge", "Ge", "Ge", "Ge", "Ge", "Ge", "Ge", "Ge", "Ge", "Ge", "Ge", "Ge", "Ge", "Ge", "Ge", "Ge", "Ge", "Ge", "Ge", "Ge", "Ge", "Ge", "Ge", "Ge", "Ge", "Ge", "Ge", "Ge", "Ge", "Ge", "Ge", "Ge", "Ge", "Nb", "Ge", "Ge", "Ge", "Ge", "Ge", "Ge", "Ge", "Ge", "Ge", "Rh", "Rh", "Rh", "Rh", "Rh", "Rh", "Rh", "Rh", "Rh", "Rh", "Nb", "Nb", "Nb", "Nb", "Nb", "Nb", "Nb", "Nb", "Nb", "Nb", "Rh", "Rh", "Rh", "Rh", "Rh", "Rh", "Rh", "Rh", "Rh", "Rh", "Nb", "Nb", "Nb", "Nb", "Nb", "Nb", "Nb", "Nb", "Nb", "Nb", "Rh", "Rh", "Rh", "Rh", "Rh", "Rh", "Rh", "Rh", "Rh", "Rh"], "cartesian_positions_angstrom": [[-4.035, -2.807, -14.667], [0.023, -2.806, -14.659], [-6.033, -0.426, -14.636], [-1.986, -0.422, -14.645], [-6.009, -8.632, -14.522], [-2.005, -8.628, -14.523], [-6.022, -4.844, -14.455], [-2.004, -4.843, -14.457], [-4.018, -6.727, -14.474], [0.01, -6.726, -14.468], [0.001, -0.524, -12.955], [-4.006, -0.525, -12.993], [-6.018, -2.597, -12.783], [-2.006, -2.599, -12.815], [-4.008, -8.876, -12.505], [0.0, -8.873, -12.501], [-4.01, -4.68, -12.44], [0.003, -4.682, -12.428], [-6.017, -6.769, -12.409], [-2.004, -6.765, -12.423], [-0.008, -2.298, -11.322], [-4.006, -2.282, -11.33], [-2.004, -9.417, -11.138], [-6.018, -9.387, -11.129], [-6.012, -4.415, -11.029], [-2.007, -4.4, -11.035], [-4.005, -6.889, -10.993], [-0.004, -6.887, -10.992], [-4.011, -2.282, -7.934], [0.004, -2.278, -7.939], [-2.007, -10.299, -8.728], [-6.02, -10.289, -8.726], [-2.003, -3.535, -8.684], [-6.015, -3.542, -8.682], [-4.009, -6.922, -8.544], [0.001, -6.925, -8.545], [-0.004, -9.25, -7.769], [-4.012, -9.248, -7.77], [-6.019, -5.784, -7.729], [-2.004, -5.779, -7.729], [0.0, -2.317, -5.325], [0.0, -9.268, -5.325], [-4.013, -2.317, -5.325], [-4.013, -9.268, -5.325], [-6.02, -5.793, -5.325], [-2.007, -5.793, -5.325], [-6.02, -1.158, -4.506], [-6.02, -8.11, -4.506], [-2.007, -1.158, -4.506], [-2.007, -8.11, -4.506], [-4.013, -4.634, -4.506], [0.0, -4.634, -4.506], [-6.02, -1.158, -2.048], [-6.02, -8.11, -2.048], [-2.007, -1.158, -2.048], [-2.007, -8.11, -2.048], [-4.013, -4.634, -2.048], [0.0, -4.634, -2.048], [-4.013, 0.0, -1.229], [-4.013, -6.951, -1.229], [0.0, 0.0, -1.229], [0.0, -6.951, -1.229], [-2.007, -3.476, -1.229], [-6.02, -3.476, -1.229], [-4.013, 0.0, 1.229], [-4.013, -6.951, 1.229], [0.0, 0.0, 1.229], [0.0, -6.951, 1.229], [-2.007, -3.476, 1.229], [-6.02, -3.476, 1.229], [0.0, -9.268, 2.048], [-2.007, -5.793, 2.048], [-4.013, -9.268, 2.048], [-6.02, -5.793, 2.048], [0.0, -2.317, 2.048], [-4.013, -2.317, 2.048], [0.0, -9.268, 4.506], [-2.007, -5.793, 4.506], [-4.013, -9.268, 4.506], [-6.02, -5.793, 4.506], [0.0, -2.317, 4.506], [-4.013, -2.317, 4.506], [-6.02, -8.11, 5.325], [0.0, -4.634, 5.325], [-2.007, -8.11, 5.325], [-4.013, -4.634, 5.325], [-6.02, -1.158, 5.325], [-2.007, -1.158, 5.325], [-2.001, -1.11, 7.745], [-6.026, -1.089, 7.746], [-1.969, -8.043, 7.771], [-6.062, -8.049, 7.773], [0.003, -4.546, 7.816], [-1.998, -10.379, 8.534], [2.0, -10.383, 8.556], [-6.011, -3.35, 8.678], [-2.019, -3.366, 8.68], [-4.019, -7.071, 8.686], [-4.018, -4.645, 7.931], [-0.002, -7.019, 8.917], [-0.002, -4.634, 10.516], [-4.014, -0.137, 10.978], [0.006, -0.139, 11.011], [-4.015, -8.282, 10.924], [0.005, -8.423, 11.083], [-6.121, -2.474, 11.094], [-1.909, -2.484, 11.091], [-1.885, -6.268, 11.269], [-6.14, -6.259, 11.262], [-4.015, -4.386, 11.154], [-6.018, -0.171, 12.419], [-4.013, -2.218, 12.429], [-2.003, -0.185, 12.437], [-2.04, -8.473, 12.407], [-5.984, -8.454, 12.425], [-0.004, -2.249, 12.579], [-4.016, -6.373, 12.688], [-6.08, -4.28, 12.794], [-1.954, -4.285, 12.792], [0.0, -6.325, 12.999], [-4.026, -0.154, 14.506], [0.02, -0.166, 14.497], [-5.976, -2.068, 14.546], [-4.006, -8.633, 14.52], [-0.005, -8.645, 14.52], [-2.063, -2.107, 14.562], [-4.017, -4.158, 14.583], [-2.139, -6.467, 14.642], [-5.885, -6.421, 14.648], [-0.007, -4.134, 14.685], [-6.017, -4.278, 16.46], [-6.017, -0.116, 16.498], [0.005, -2.168, 16.486], [-2.014, -4.29, 16.447], [-4.014, -6.373, 16.462], [-6.02, -8.484, 16.391], [-2.005, -0.114, 16.451], [-4.018, -2.184, 16.529], [0.0, -6.395, 16.278], [-2.002, -8.488, 16.404], [-0.016, -4.37, 18.331], [-0.02, -0.049, 18.368], [-1.988, -2.174, 18.356], [-3.999, -4.356, 18.372], [-6.066, -6.453, 18.35], [0.004, -8.435, 18.36], [-3.981, -0.031, 18.378], [-6.04, -2.192, 18.357], [-1.96, -6.438, 18.354], [-4.007, -8.432, 18.358], [-6.018, -4.293, 20.227], [-6.016, -0.146, 20.303], [0.004, -2.255, 20.236], [-2.003, -4.288, 20.242], [-4.008, -6.346, 20.311], [-6.009, -8.462, 20.345], [-2.005, -0.142, 20.346], [-4.012, -2.253, 20.23], [0.004, -6.343, 20.314], [-2.005, -8.458, 20.373]]}}], "notes_on_the_results": {"notes": ["the search could add or remove atoms at the chemical potentials given, as if from a reservoir, and the interface energy includes what that gained; had the two crystals been their only source, with pure elements left over, the same cells would give 0.52 J/m², or less if those elements reacted in turn"]}, "run_times": ["structure search with the learned potential PET-MAD (160 atoms): 1,154 s on 16 vCPUs (AMD EPYC).", "r²SCAN relaxation in our DFT code (160 atoms): 393 s on 16 vCPUs (Intel Xeon).", "r²SCAN single point in our DFT code (160 atoms): 745 s on 60 vCPUs (AMD EPYC)."]}